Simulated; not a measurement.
{"formula": "FeZn5", "space_group": "Cm", "property": "magnetic ground state among collinear orders", "method": {"name": "r²SCAN", "program": "dft", "known_error": "On metals of V to Ni other than oxides and halides in our tests, it told rightly whether a magnet has a net moment or is an antiferromagnet in 82 of 96, made strong magnets' net moments 14% too large on average, and gave moments to 13 of 22 that have no magnetic order. Its competing phases and elements may have used any of our builds. Put on one zero, their energies agreed within 0.13 meV per atom in nine of ten, but about one magnetic run in fifty ended in another state."}, "notes": ["The moments are spins alone, and a site's is that within a sphere whose radius is about 0.4 of its atom's shortest bond.", "A label such as Zn3 counts that element's sites, in the structure's order.", "Moments that are too large can reverse the polarisation's sign, as they do in iron.", "r²SCAN puts the magnetic metals Cr, Fe and Co too low in energy beside many of their compounds, so one that has been made can seem unstable, most of all where that element is among its competing phases.", "In our tests r²SCAN made most magnetic metals' net moments too large, a few by over half. A weak moment can be several times too large, and even a large one may not be real."], "caution": "Some of these results are doubtful; see the notes after them.", "structure": {"cell": {"a": 9.84, "b": 2.647, "c": 6.407, "beta": 103.81}, "sites": [["Fe", "2a", 0, 0, 0], ["Zn", "2a", 0.0589, 0, 0.6326], ["Zn", "2a", 0.3363, 0, 0.6748], ["Zn", "2a", 0.3967, 0, 0.2786], ["Zn", "2a", 0.6668, 0, 0.3383], ["Zn", "2a", 0.7267, 0, 0.9596]], "relaxed_in": "r²SCAN", "starting_structure": "a calculated one from the Alexandria database"}, "values": {"magnetic_order": "ferromagnetic", "kind_of_order_is_decided_in_this_method": false, "net_moment_μB_per_formula_unit": 2.33, "magnetisation_T": 0.33, "site_moments_μB": {"Fe": 2.61, "Zn3": -0.03, "Zn5": -0.05}, "spin_polarisation_at_fermi_level_percent": -33, "list_of_orders": [{"order": "parallel spins", "energy_meV_per_magnetic_atom": 0}, {"order": "spins opposed in none of the Fe–Fe pairs at 2.65 Å, none at 5.09 Å and half at 6.39 Å", "energy_meV_per_magnetic_atom": 4.3}, {"order": "spins opposed in none of the Fe–Fe pairs at 2.65 Å, all at 5.09 Å and all at 6.39 Å", "energy_meV_per_magnetic_atom": 10.1}, {"order": "spins opposed in none of the Fe–Fe pairs at 2.65 Å, none at 5.09 Å and all at 6.39 Å", "energy_meV_per_magnetic_atom": 19.9}, {"order": "spins opposed in all of the Fe–Fe pairs at 2.65 Å, half at 5.09 Å and all at 6.39 Å", "energy_meV_per_magnetic_atom": 243}]}, "ground_state": {"method": "r²SCAN", "program": "dft", "energy_above_hull_meV_per_atom": 31}, "notes_on_the_results": {"notes": ["By their coarse meshes of k-points, the list's energies can be several meV off.", "The polarisation is averaged over about 0.1 eV, and is negative since it favours the minority spin.", "Another structure of this formula, one from Alexandria in space group Cmmm, lies 16 meV per atom below the crystal.", "The magnetic order is undecided, since the lowest states are too close to rank with confidence. One of them has opposed spins and no net moment, and the values are for another.", "This is the lowest state found from ten collinear starts. The list's distances and energies, per Fe, are from rougher runs with fewer k-points, on the structure relaxed from parallel spins. With the two compared states relaxed and with the full k-points, the best other state of short period (spins opposed in none of the pairs at 2.65 Å, all at 5.09 Å and all at 6.39 Å) lies 4.2 meV per Fe higher. An order that turns over less often, as with two layers up and two down, or unevenly, as with one spin in four, lies closer to parallel spins, at +1.7 meV per Fe with the full k-points, but isn't counted as the best other state. The list leaves out further states, from +30 up."]}}